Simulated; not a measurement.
{"formula": "SnV3S6", "space_group": "P6_3/mcm", "property": "Mössbauer parameters", "of": {"nucleus": "119Sn"}, "method": {"name": "r²SCAN", "program": "dft", "known_error": "In our tests its isomer shifts missed 27 measured ones by 0.12 mm/s on average, and its splittings were typically a quarter off, and too large for tin(II)."}, "notes": ["The parameters are for atoms at rest. Velocities are for the γ ray of 23.87 keV. The splitting has the sign of eQVzz, for the excited level's tabulated quadrupole moment Q of −132 mb (Stone, IAEA, INDC(NDS)-0833, 2021).", "The hyperfine field rests on the calculated magnetic order, leaves out its orbital and dipolar parts, and isn't given as a value. At Sb in Pd₂MnSb it was 15% too large (Phys. Rev. C 13, OSTI 7362589).", "The isomer shift is against CaSnO₃ or SnO₂, from the density at the nucleus by a straight line that is fitted to the measured shifts of 27 sites. How well it ranks similar crystals hasn't been tested.", "Spin–orbit coupling is left out, which can move the gradients at and beside Sn. In our tests it moved some heavy elements' by next to nothing, and Bi's in Bi₂Se₃ by over half.", "The gradients are those of the magnetic state, whose order, uneven filling of the orbitals or slight distortion can give a site a gradient or an asymmetry that the structure's symmetry forbids.", "The remaining notes are on the crystal's structure and ground state.", "r²SCAN can choose the wrong magnetic order, or give one to a crystal that really has none."], "caution": "The crystal's structure or ground state is in some doubt; see the notes after the results.", "structure": {"cell": {"a": 5.64, "c": 14.331}, "sites": [["Sn", "2b", 0, 0, 0], ["V", "2a", 0, 0, 0.25], ["V", "4c", "1/3", "2/3", 0.25], ["S", "12k", 0.3325, 0, 0.1485]], "relaxed_in": "r²SCAN", "starting_structure": "a guess, made by putting other elements into another crystal's structure, and relaxing or resizing it with learned potentials"}, "values": {"sites": {"Sn": {"isomer_shift_mm_per_s": 3.81, "quadrupole_splitting_mm_per_s": 0.22, "Vzz_1e21_V_per_m2": -2.61, "asymmetry": 0.15, "Vzz_axis": "at 38° to its shortest bond (to S)", "contact_hyperfine_field_T": null}}}, "ground_state": {"method": "r²SCAN", "program": "dft", "energy_above_hull_meV_per_atom": 75, "magnetic_order": "antiferromagnetic"}, "notes_on_the_results": {"notes": ["At Sn the calculation gives a contact hyperfine field of zero.", "By Löwdin's projections, Sn's valence shell holds 1.87 s and 1.56 p electrons, of which the p orbital along the axis of Vzz holds 0.55 electrons, and the two across it 0.51 each on average. These counts move charge from anions to cations, so they compare only between sites with like neighbours, and to about 0.03 electron. In our tests an imbalance of under 0.2 electron followed the gradient poorly. In a few test crystals an s electron was worth about +3.6 mm/s of shift, and a p electron −0.4.", "The remaining notes are on the crystal's structure and ground state.", "In its magnetic order, a distortion shifts atoms by up to 0.02 Å, which is averaged out in the structure that is given.", "Calculated moments can open a gap as narrow as this crystal's in one that is really a metal, as r²SCAN's do in TaSe₂, though a real gap may also be wider."]}, "run_times": {"this_property": ["r²SCAN single point with electric field gradients, 2 runs (40 atoms, spin-polarised): 1.9 min (60 k-points) and 3.5 min (144 k-points) on 16 vCPUs (Intel Xeon).", "r²SCAN single point (40 atoms, 200 k-points, spin-polarised): 8.5 min on 16 vCPUs (Intel Xeon).", "Together these used 3.7 vCPU-hours."]}}